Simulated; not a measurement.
{"formula": "C9H13N3O3", "space_group": "P-1", "property": "band gap", "method": {"name": "HSE06, without phonons or spin–orbit coupling, but for the values that name the coupling", "program": "dft", "known_error": ""}, "notes": ["HSE06's band edges were sought on its k-mesh, at points where the ground state's bands lie at or near their edges, and where its own levels pointed to a narrower gap. So a place that symmetry doesn't fix is usually taken from those bands, and is only rough.", "Coordinates of k are in the reciprocal axes of the conventional cell."], "caution": "The crystal's structure or ground state is in some doubt; see the notes after the results.", "values": {"band_gap_eV": 3.51, "gap_type": "indirect, but nearly direct", "valence_top_at": "zone-boundary point k = (0.5, 0.5, 0)", "conduction_bottom_at": "near k = (0.25, −0.46, 0.42)", "least_direct_gap_eV": 3.52, "least_direct_gap_at": "zone-boundary point k = (0.5, 0.5, 0)", "band_gap_with_spin_orbit_eV": 3.51}, "structure": {"cell": {"a": 5.023, "b": 5.194, "c": 18.216, "alpha": 88.01, "beta": 87.61, "gamma": 84.07}, "sites": [["C", "2i", 0.0507, 0.1969, 0.0829], ["C", "2i", 0.1662, 0.1555, 0.4112], ["C", "2i", 0.2313, 0.2101, 0.3306], ["C", "2i", 0.2033, 0.257, 0.1437], ["C", "2i", 0.1074, 0.432, 0.6672], ["C", "2i", 0.2581, 0.5667, 0.2412], ["C", "2i", 0.1665, 0.6441, 0.9368], ["C", "2i", 0.1651, 0.4946, 0.5867], ["C", "2i", 0.2365, 0.4161, 0.8963], ["H", "2i", 0.1109, 0.0958, 0.2973], ["H", "2i", 0.1179, 0.0215, 0.0543], ["H", "2i", 0.1983, 0.9485, 0.4245], ["H", "2i", 0.0452, 0.3836, 0.5527], ["H", "2i", 0.234, 0.7767, 0.2355], ["H", "2i", 0.2963, 0.2563, 0.4451], ["H", "2i", 0.15, 0.224, 0.6786], ["H", "2i", 0.2889, 0.6824, 0.9822], ["H", "2i", 0.2409, 0.5332, 0.7], ["H", "2i", 0.4427, 0.1511, 0.3178], ["H", "2i", 0.4662, 0.4934, 0.2309], ["H", "2i", 0.3774, 0.445, 0.5729], ["H", "2i", 0.5112, 0.8941, 0.118], ["O", "2i", 0.1078, 0.7645, 0.5704], ["O", "2i", 0.4109, 0.123, 0.1647], ["O", "2i", 0.4466, 0.2574, 0.9169], ["N", "2i", 0.1096, 0.4777, 0.1793], ["N", "2i", 0.1729, 0.4865, 0.3136], ["N", "2i", 0.1026, 0.3566, 0.8403]], "relaxed_in": "r²SCAN+rVV10", "starting_structure": "a measured one from the Crystallography Open Database"}, "ground_state": {"method": "r²SCAN+rVV10", "program": "dft", "energy_above_hull_meV_per_atom": 246, "band_gap_eV": 2.54, "magnetic_order": "none"}, "notes_on_the_results": {"notes": ["Spin–orbit coupling doesn't change the gap in r²SCAN on this structure, and so is taken not to change HSE06's.", "The remaining notes are on the crystal's structure and ground state.", "The crystal's relaxation moved far from the starting structure.", "Its volume ends 8% smaller than in the measured structure from which it began. The calculation leaves out thermal and zero-point expansion."]}, "run_times": {"this_property": ["HSE06 single point with band energies (56 atoms, 30 k-points, bands at 7 k-points): 35 s on 32 vCPUs (Intel Xeon).", "r²SCAN single point, 2 runs (56 atoms): 6 s (24 k-points) and 13 s (80 k-points) on 16 vCPUs (AMD EPYC).", "r²SCAN single point with band energies, 2 runs (56 atoms, 24 k-points): 7 s (bands at 22 k-points) and 16 s (bands at 68 k-points) on 16 vCPUs (AMD EPYC).", "r²SCAN+SOC single point with band energies (56 atoms, 24 k-points, with a search for the band edges over many further k-points): 37 s on 16 vCPUs (AMD EPYC).", "Together these used 40 vCPU-minutes.", "Of these, the runs added for a study of the band edges with spin–orbit coupling (methods run: r²SCAN, r²SCAN+SOC) used 21 vCPU-minutes.", "A calculation may also rest on runs that weren't added for it."]}}